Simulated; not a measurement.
{"formula": "(NH4)2Cd3(SO4)3(OH)2·2H2O", "space_group": "Cmc2_1", "property": "effective masses", "method": {"name": "r²SCAN+rVV10 without spin–orbit coupling or phonons, as the bare bands' conductivity masses, averaged over each edge's carriers at 300 K", "program": "The DFT code and BoltzTraP2 26.3.1", "known_error": "We have no test on bands as narrow as its holes', whose masses depend strongly on the functional, and whose real carriers often hop as small polarons, while in our tests the electrons' masses of 12 semiconductors were 8% off HSE06's."}, "notes": ["The layers lie in the bc plane.", "A carrier's mass is the harmonic mean over directions.", "The distance to the next band is the least at one k-point, among the states within 0.1 eV of the edge.", "Coordinates of k are in the reciprocal axes of the conventional cell.", "The remaining notes are on the crystal's structure and ground state.", "The gap in r²SCAN+rVV10 is typically 20 to 30% too narrow, by our tests."], "values": {"electron_mass_mₑ": 0.56, "electron_masses_by_direction_mₑ": {"along c": 0.5, "along b": 0.53, "along a": 0.7}, "electron_mass_within_layers_mₑ": 0.51, "electron_density_of_states_mass_mₑ": 0.55, "effective_density_of_conduction_states_at_300_K_per_cm3": 1e+19, "conduction_bottom_at": "Γ", "distance_to_the_next_conduction_band_eV": 1.45, "hole_mass_mₑ": 11, "hole_masses_by_direction_mₑ": {"along c": 7.8, "along a": 13, "along b": 16}, "hole_mass_within_layers_mₑ": 11, "hole_density_of_states_mass_mₑ": 12, "effective_density_of_valence_states_at_300_K_per_cm3": 1e+21, "valence_top_at": "near k = (1, 0, 0.42)", "distance_to_the_next_valence_band_eV": 0.0}, "structure": {"cell": {"a": 18.59, "b": 7.877, "c": 9.93}, "sites": [["N", "8b", 0.1881, 0.0467, -0.0126], ["H", "4a", 0, 0.1799, 0.5259], ["H", "4a", 0, 0.4757, 0.7751], ["H", "8b", 0.0963, 0.1706, 0.7219], ["H", "8b", 0.1737, 0.0308, 0.5666], ["H", "8b", 0.1759, 0.2453, 0.7215], ["H", "8b", 0.176, 0.1707, 0.0091], ["H", "8b", 0.1602, 0.0053, 0.9042], ["H", "8b", 0.242, -0.0355, 0.4662], ["Cd", "4a", 0, 0.1882, 0.2631], ["Cd", "8b", 0.0901, 0.4521, 0.5566], ["S", "4a", 0, 0.1971, 0.9287], ["S", "8b", 0.1796, 0.2903, 0.2727], ["O", "4a", 0, 0.0762, 0.0431], ["O", "4a", 0, 0.1011, 0.7985], ["O", "4a", 0, 0.2858, 0.4758], ["O", "4a", 0, 0.4576, 0.1934], ["O", "8b", 0.0653, 0.3042, 0.9307], ["O", "8b", 0.1234, 0.1545, 0.2737], ["O", "8b", 0.1342, 0.2133, 0.6635], ["O", "8b", 0.1648, 0.4161, 0.3799], ["O", "8b", 0.1796, 0.3759, 0.1391], ["O", "8b", 0.2496, 0.2096, 0.2968]], "relaxed_in": "r²SCAN+rVV10", "starting_structure": "a measured one from the Crystallography Open Database"}, "ground_state": {"method": "r²SCAN+rVV10", "program": "dft", "energy_above_hull_meV_per_atom": 0, "magnetic_order": "none"}, "run_times": {"this_property": ["r²SCAN+rVV10 single point with band energies, 5 runs (76 atoms, 3×3×3 k-mesh): from 34 s (bands at 24 k-points) to 3.9 min (bands at 320 k-points) on 16 vCPUs (AMD EPYC), summing to 11 min.", "BoltzTraP2, band interpolation and Boltzmann transport (76 atoms, 13 bands, 265 irreducible k-points): 4 s on 4 vCPUs (AMD EPYC).", "Together these used 2.9 vCPU-hours."]}}